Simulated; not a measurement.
{"formula": "PtGaO4", "space_group": "I4_1md", "property": "plasma frequency and Fermi velocity", "method": {"name": "r²SCAN", "program": "The DFT code and BoltzTraP2 26.3.1", "known_error": "In our tests on 28 metals, its plasma frequencies missed the measured ones by 13% in the median and were mostly too high, most of all in the magnets Fe and FeSn, at 1.7 and 2.6 times the measured."}, "notes": ["BoltzTraP2 interpolated the bands from 405 irreducible k-points. The sums over the Fermi surface are at 300 K, without spin–orbit coupling. The plasma frequency is Drude's, unscreened. All electrons are taken to have one mean free path λ, which isn't calculated. Correlations that make electrons heavier are left out.", "These are the figures of the magnetic order that is given, and can change much with that order.", "The remaining notes are on the crystal's structure and ground state.", "Without a U, r²SCAN can turn an insulating oxide or halide with moments into a metal.", "r²SCAN can give a metal moments that are too large, or that the real one lacks, and can choose the wrong order."], "caution": "Some of these results are doubtful; see the notes after them.", "values": {"plasma_frequency_eV": 0.82, "rms_fermi_velocity_1e5_m_per_s": 1.31, "resistivity_times_mean_free_path_1e-16_ohm_m2": 109, "lowest_plasma_frequency_eV": 0.61, "highest_plasma_frequency_eV": 0.9, "resistivity_times_mean_free_path_along_best_axis_1e-16_ohm_m2": 89.9, "resistivity_times_mean_free_path_along_worst_axis_1e-16_ohm_m2": 187, "spin_polarisation_of_current_percent": -100}, "structure": {"cell": {"a": 6.37, "c": 6.157}, "sites": [["Pt", "4a", 0, 0, 0], ["Ga", "4a", 0, 0, 0.4854], ["O", "8b", 0, 0.3043, 0.4951], ["O", "8b", 0, 0.3068, 0.9935]], "relaxed_in": "r²SCAN", "starting_structure": "a calculated one from the Alexandria database"}, "ground_state": {"method": "r²SCAN", "program": "dft", "energy_above_hull_meV_per_atom": 34, "magnetic_order": "ferromagnetic"}, "notes_on_the_results": {"notes": ["The plasma frequency is 0.90 eV in the ab plane and 0.61 along c, with a root mean square of 0.82.", "The resistivity times λ is 89.9 × 10⁻¹⁶ Ω m² in the ab plane and 187 along c, with a harmonic mean of 109.", "The mean plasma frequency is 0.04 eV for the majority spin and 0.82 eV for the minority spin, which add in squares. In these sums the two spins have 0.00 and 0.15 states per eV and atom. With one relaxation time, the current's spin polarisation is 100%, in favour of the minority spin.", "In this method it has few carriers, whose number rests on a slight overlap of the bands, so these figures are only rough.", "The remaining notes are on the crystal's structure and ground state.", "Spin–orbit coupling takes the ground state's density of states at the Fermi level from 0.14 to 0.20 per eV per atom."]}, "run_times": {"this_property": ["r²SCAN single point with band energies, 5 runs (12 atoms, 768 k-points, spin-polarised): from 18 s (bands at 66 k-points) to 39 s (bands at 405 k-points) on 16 vCPUs (AMD EPYC), summing to 2.6 min.", "BoltzTraP2, band interpolation and Boltzmann transport, 3 runs (12 atoms, 6 bands): from 5 s (66 irreducible k-points) to 6 s (405 irreducible k-points) on 4 vCPUs (AMD EPYC), summing to 17 s.", "Together these used 42 vCPU-minutes."]}}